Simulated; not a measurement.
{"title": "A matched pair for the selective deposition of Ru: Ru(EtCp)₂, with Si(nPr)(OMe)₃ as the inhibitor, on Ru(0001) and on SiOCH", "precursor": "Ru(EtCp)₂ [bis(ethylcyclopentadienyl)ruthenium]", "inhibitor": "Si(nPr)(OMe)₃ [trimethoxy(propyl)silane]", "co-reactant": "H₂ [hydrogen]", "series": ["Selective deposition: Ru(EtCp)₂ [bis(ethylcyclopentadienyl)ruthenium], after Si(nPr)(OMe)₃ [trimethoxy(propyl)silane], on two surfaces. The first is each member in turn, and the second is methylated amorphous SiO₂ (a model of SiOCH), with 2.8 Si–CH₃ and 1.4 OH per nm²", "Selective deposition: each precursor, after Si(nPr)(OMe)₃ [trimethoxy(propyl)silane], on two surfaces. The first is bare Ru(0001), and the second is methylated amorphous SiO₂ (a model of SiOCH), with 2.8 Si–CH₃ and 1.4 OH per nm²", "Selective deposition: Ru(EtCp)₂ [bis(ethylcyclopentadienyl)ruthenium], after each inhibitor, on two surfaces. The first is bare Ru(0001), and the second is methylated amorphous SiO₂ (a model of SiOCH), with 2.8 Si–CH₃ and 1.4 OH per nm²", "Selective deposition: Ru(EtCp)₂ [bis(ethylcyclopentadienyl)ruthenium], after Si(nPr)(OMe)₃ [trimethoxy(propyl)silane], on two surfaces. The first is bare Ru(0001), and the second is each member in turn"], "method": "Plane-wave PAW DFT, on periodic slabs. Learned potentials quenched any glass and proposed the poses and paths, and r²SCAN+rVV10 refined the lowest, so it gives the structures, bond lengths and charges. The other functionals' energies are single points on those structures, with hybrids only where the slab has a gap. A lower pose or path may exist, and only a few sorts of first reaction were searched. On a layer those were up to three sorts at what is left of the surface, and one attack on the inhibitor.", "known_errors": "Such calculations failed our test of whether they predict a measured selectivity. A kinetic rule, which we fixed beforehand, turned their energies into a call of growth on one surface, on the other, or with no selectivity. It was right for 22 of 50 published cases (44%), where always saying “no selectivity” is right for 25. Of the 25 selective cases it got 6 and had 3 backwards, and it called 9 of the other 25 selective. Where all the functionals agreed it was right for 19 of 38. On 24 further cases it got 11, as does that same guess. This tests the slabs, the energies and that rule together, and says nothing of any one energy's accuracy. The simpler comparisons of rates that are given here weren't tested themselves, and neither they nor the methods' agreement should be read as a forecast of whether or where a film grows. Each surface is one small, ideal patch, which is taken to stay as it is. A rate is that of the most reactive site that was found, however scarce, so a face with few such sites can seem as reactive as one with many. Steps, grain boundaries, dirt, later reactions, the precursor's decomposition in the gas and the growth of nuclei are left out, so a ratio of first steps' rates isn't a film's selectivity. This method's transition states missed our check against measurements: r²SCAN+rVV10 put 18 of 19, mostly of small molecules on silicon and metals, lower against the gas than experiments do, and was off by 0.38 eV on average (76% of their mean size, or 3.7 decades in a rate at 250 °C), and rev-vdW-DF2 by 0.30 eV (59%). A second check judged r²SCAN+rVV10's mean errors by pass marks that we fixed beforehand. Its measurements are mostly of small molecules, and its desorptions mostly of weakly bound ones, near 200 K. The 55 free-energy barriers to desorption from metals were 22% off, mostly too high, which passes, but is no better than guessing one value for all (rev-vdW-DF2 was 30% off, mostly too low, and misses). Without Au and Ag r²SCAN+rVV10's error is 32%, which would miss. The 31 on bare oxides and graphite were 18% off, which passes (rev-vdW-DF2 was 29% off, and misses). The 20 prefactors of desorption were 1.5 decades off, mostly too high, which only just passes, but is no better than guessing one value for all. The 16 free-energy barriers to a first reaction on metals were 26% off, mostly too low, which misses (rev-vdW-DF2 was 26% off, mostly too low, and misses). The 14 free-energy barriers to a layer's decomposition on metals were 51% off, mostly too high, which misses, and is no better than guessing one value for all (rev-vdW-DF2 was 50% off, and misses). The worst was four times too high, in a perfect layer that left its fragments no free site, and 3 more layers gave no value. The 10 chances that a precursor reacts at a collision were 4.2 decades off, too high in 8, which misses, and is no better than guessing one value for all (rev-vdW-DF2 was 4.0 decades off, too high in 8, and misses). About half of those references are our estimates from the dose that saturates a face, whereas the calculation is for its best site. The 12 chances that H₂ or CH₄ reacts at a collision with a metal were 1.6 decades off, too high in 12, which passes (rev-vdW-DF2 was 1.0 decades off, too high in 10, and passes). The 43 full layers' densities were 27% off, which misses. On metals the outcome was right for 42 of 43 molecules that react on heating, and 18 of 27 that leave whole, which misses. Another 5 of its slowest cases hadn't ended. No rate was checked for a precursor of Mo, Ru or Hf, on a native oxide, or for any precursor on a layer. The SiOCH slab may not be in its lowest form. ", "definitions": "Energies are electronic ones, in eV, with no zero-point term. A binding energy, a top and a reaction energy count from the surface and the molecule apart, and are negative where they lie lower. A reaction's top is its highest saddle, or what stands in for one, and its products may lie higher still. Its barrier is that top above the whole molecule's bound state, as it's given. No barrier was searched between that state and the gas or a path's start, so the desorption barrier is taken as the binding's size. A reaction's values are those of the site where its path was followed, and its product may lie lower at another. A table of the fastest reaction's rates takes each method's own fastest at each temperature. But on a layer each reaction's way in from the gas was followed too, and gives the top where it's the harder step. A layer's loss counts from the intact layer, with any co-reactant apart. It's that of one of the better-held molecules, so a weaker one may go sooner, and the last ones later. A method that has no value for it is given r²SCAN+rVV10's in the fates. Those and the uptakes are a freshly dosed layer's, before any co-reactant. A star marks what is bound to the surface, and ·H a molecule or ligand that has taken up a hydrogen.", "rates": {"about": "Rates are by transition-state theory, from each named method's energies on r²SCAN+rVV10's structures, with a value for each temperature. The spread is the range of the methods' logarithms. rev-vdW-DF2 and optB88-vdW are close kin, so their agreement shows little. Gases are ideal, with their translation, rigid rotation, symmetry number and spin. Calculated vibrations are r²SCAN+rVV10's harmonic ones, of the whole molecule and of the surface's light atoms that it engages. A small imaginary one counts as real, and any under 50 cm⁻¹ is raised to that. Estimated vibrations come from a rule of ours, which turns a gas's rigid motions into soft vibrations and is fitted to calculated ones, so their prefactors are only typical ones. On 919 calculated states, most of them outside that fit, it misses the free energy's thermal part by 12% on average (about 13-fold in a rate at 280 °C), and by far more with bulky ligands, so it's shifted to match a like calculated state where there is one. For a bulky precursor that is bonded or reacting on an insulator's layer, that shift instead comes from fits of ours to how tightly its structure is held, made on about 4,000 calculated states. With each face left out in turn, they miss those states' thermal part by 5% on average (about threefold in a rate at 250 °C). They're less sure in the most crowded states, and at a top that is no saddle. On a conductor's layer the same fits are used, and are less sure, since they were made on insulators. They're corrected there by half of their mean miss on the clean face, for that precursor or else for others. Every site is taken to cover 0.2 nm², to match the calculated one, to ignore its neighbours and to trap each molecule that strikes it while it's empty. Desorption follows from that by detailed balance. “At once” marks a constant over kT/h, about 10¹³ s⁻¹, where this theory fails and no spread is given. A reaction's rate is how fast an unreacted site is converted for good, if that were its only reaction. A product can fall back until its by-product leaves, or until a further step uses it up, which is assumed to take a second. Only the time that a site spends unreacted is counted, so a rate can exceed that step's. A layer's group that leaves as a molecule counts as lost only once it's in the gas. An H atom that splits off an arriving molecule on a metal is assumed not to return. The rate includes the wait for a molecule, so it can't exceed the collisions, and methods that all reach that limit may still differ on the barrier. Tunnelling, other conformers and a weakly bound molecule's free gliding are left out, so the spread isn't the whole error. These are single steps on an ideal face, and not rates of growth.", "celsius": [150, 250, 350], "pressures_Pa": {"precursor": 10, "inhibitor": 100, "co-reactant": 100}}, "surfaces": {"Ru(0001)": {"is": "bare Ru(0001)", "work_function_eV": {"r²SCAN+rVV10": 5.15}}, "SiOCH": {"is": "methylated amorphous SiO₂ (a model of SiOCH), with 2.8 Si–CH₃ and 1.4 OH per nm²", "note": "This is one patch of 1.5 nm² of one glass, whose sites differ from each other and from other patches'. It has strained small rings, and hollows about 5 Å deep. Its methyls are all on top, where a real low-k film also has them inside, and often pores.", "slab's_band_edges_from_the_vacuum_eV": {"r²SCAN+rVV10": {"highest_filled": -7.73, "lowest_empty": -1.43}, "HSE06-D3(BJ)": {"highest_filled": -8.57, "lowest_empty": -1.24}}}}, "precursor_on_the_clean_surfaces": {"Ru(0001)": {"cell": "1.01 nm², 64 atoms before the gas, 3×3 k-points and 510 eV", "doubts": ["Some of these results are doubtful; see the notes after them."], "whole_molecule": {"held_by": "3 bonds between its Ru and the face's Ru and 5 bonds between its C and the face's Ru", "shortest_distances_Å": {"its Ru to the face's Ru": 2.56, "its C to the face's Ru": 2.14}, "its_most_stretched_bond": "Ru–C, by 114%", "bader_charge_of_the_bound_molecule_e": -0.38, "binding_energy_eV": {"r²SCAN+rVV10": -3.15, "rev-vdW-DF2": -2.7, "optB88-vdW": -2.62, "spread": "0.53 eV (17%)"}, "vibrations": "calculated", "desorption": {"log10_prefactor_per_second_at_250_C": 18.1, "log10_rate_constant_per_second": {"r²SCAN+rVV10": [-20.3, -13.0, -8.0], "rev-vdW-DF2": [-15.0, -8.6, -4.3], "optB88-vdW": [-14.0, -7.9, -3.7], "spread": [6.3, 5.1, 4.3]}}}, "fastest_reaction_by_r²SCAN+rVV10_at_250_C": {"equation": "Ru(EtCp)₂ → C₁₄H₁₇Ru* + H*, by C–H scission", "doubts": ["Its top is the highest structure on the lowest way through all that DFT's search calculated, and may be no true saddle.", "Some of these results are doubtful; see the notes after them."], "sort": "scission of one of its C–H bonds", "lengths_at_its_top_Å": {"C–H, parting": 1.44}, "bader_charge_of_the_gas's_atoms_at_its_end_e": -0.59, "barrier_eV": {"r²SCAN+rVV10": 0.21, "rev-vdW-DF2": 0.18, "optB88-vdW": 0.22, "spread": "0.04 eV (19%)"}, "reaction_energy_eV": {"r²SCAN+rVV10": -3.94, "rev-vdW-DF2": -3.44, "optB88-vdW": -3.31, "spread": "0.63 eV (16%)"}, "vibrations": "calculated", "log10_prefactor_per_second_at_250_C": 13.0, "notes_on_the_results": {"doubts": ["An approximate top stands in for its transition state, so its rate is rough.", "On its path the molecule comes near its periodic image, so the values include that contact."]}}, "log10_rate_of_the_fastest_reaction_per_site_per_second": {"r²SCAN+rVV10": [4.2, 4.1, 4.1], "rev-vdW-DF2": [4.2, 4.1, 4.1], "optB88-vdW": [4.2, 4.1, 4.1], "spread": [0.0, 0.0, 0.0]}, "other_reactions": [{"equation": "Ru(EtCp)₂ → Ru(EtCp)* + EtCp*", "no_result": "DFT followed it, but its top, its product or its rate was unsound, so its values are left out. As calculated it wasn't clearly faster than those that are given, though it might be."}], "notes_on_the_results": {"doubts": ["The bound molecule comes within 2.3 Å of its periodic image, so its energy includes that contact.", "The bound molecule has a bond far longer than in the gas (Ru–C, by 114%), so it's only loosely called whole. Its binding, and the barriers that count from it, are those of a molecule that has already opened or partly come apart."]}}, "SiOCH": {"cell": "1.45 nm², 109 atoms before the gas, 1×1 k-points and 540 eV", "whole_molecule": {"held_by": "no bond or hydrogen bond, going by distances", "shortest_distances_Å": {"its C to the face's H": 2.1}, "bader_charge_of_the_bound_molecule_e": 0.03, "binding_energy_eV": {"r²SCAN+rVV10": -0.84, "rev-vdW-DF2": -0.77, "optB88-vdW": -1.1, "HSE06-D3(BJ)": -0.97, "ωB97M-V": -0.9, "spread": "0.33 eV (39%)"}, "vibrations": "calculated", "desorption": {"log10_prefactor_per_second_at_250_C": 17.3, "log10_rate_constant_per_second": {"r²SCAN+rVV10": [8.6, 10.3, 11.4], "rev-vdW-DF2": [9.3, 10.9, 11.9], "optB88-vdW": [5.5, 7.8, 9.3], "HSE06-D3(BJ)": [7.0, 9.0, 10.3], "ωB97M-V": [7.8, 9.6, 10.8], "spread": [3.8, 3.1, 2.6]}}}, "fastest_reaction_by_r²SCAN+rVV10_at_250_C": {"equation": "O–H* + Ru(EtCp)₂ → O–Ru(EtCp)* + EtCpH", "doubts": ["Some of these results are doubtful; see the notes after them."], "sort": "exchange of its EtCp with the face's O–H", "lengths_at_its_top_Å": {"O–H, parting": 1.24, "H–C, forming": 1.35, "Ru–O, forming": 2.17}, "barrier_eV": {"r²SCAN+rVV10": 2.02, "rev-vdW-DF2": 1.98, "optB88-vdW": 1.91, "HSE06-D3(BJ)": 2.21, "ωB97M-V": 2.35, "spread": "0.44 eV (22%)"}, "reaction_energy_with_the_by_product_in_the_gas_eV": {"r²SCAN+rVV10": 1.98, "rev-vdW-DF2": 1.89, "optB88-vdW": 1.57, "HSE06-D3(BJ)": 1.96, "ωB97M-V": 2.02, "spread": "0.45 eV (23%)"}, "desorption_barrier_of_the_by_product_eV": {"r²SCAN+rVV10": 1.73, "rev-vdW-DF2": 1.62, "optB88-vdW": 1.71, "HSE06-D3(BJ)": 1.57, "ωB97M-V": 1.57, "spread": "0.16 eV (9%)"}, "vibrations": "calculated", "log10_prefactor_per_second_at_250_C": 12.2, "notes_on_the_results": {"doubts": ["A stretch of its way has no located saddle, and a higher one may lie there."]}}, "log10_rate_of_the_fastest_reaction_per_site_per_second": {"r²SCAN+rVV10": [-18.6, -14.5, -11.5], "rev-vdW-DF2": [-17.8, -13.6, -10.9], "optB88-vdW": [-13.9, -10.6, -8.3], "HSE06-D3(BJ)": [-18.7, -14.3, -11.4], "ωB97M-V": [-19.5, -15.1, -12.5], "spread": [5.6, 4.5, 4.2]}}}, "inhibitor_on_the_clean_surfaces": {"Ru(0001)": {"cell": "1.01 nm², 64 atoms before the gas, 3×3 k-points and 540 eV", "whole_molecule": {"held_by": "2 bonds between its O and the face's Ru", "shortest_distances_Å": {"its O to the face's Ru": 2.26}, "bader_charge_of_the_bound_molecule_e": -0.05, "binding_energy_eV": {"r²SCAN+rVV10": -1.86, "rev-vdW-DF2": -1.43, "optB88-vdW": -1.58, "spread": "0.43 eV (23%)"}, "vibrations": "calculated", "desorption": {"log10_prefactor_per_second_at_250_C": 20.2, "log10_rate_constant_per_second": {"r²SCAN+rVV10": [-1.2, 2.9, 5.6], "rev-vdW-DF2": [3.9, 7.0, 9.1], "optB88-vdW": [2.1, 5.6, 7.9], "spread": [5.1, 4.1, 3.5]}}}, "fastest_reaction_by_r²SCAN+rVV10_at_250_C": {"equation": "Si(nPr)(OMe)₃ → C₆H₁₅O₃Si* + H*, by C–H scission", "doubts": ["Some of these results are doubtful; see the notes after them."], "sort": "scission of one of its C–H bonds", "lengths_at_its_top_Å": {"C–H, parting": 1.5}, "bader_charge_of_the_gas's_atoms_at_its_end_e": -0.64, "barrier_eV": {"r²SCAN+rVV10": 0.45, "rev-vdW-DF2": 0.5, "optB88-vdW": 0.65, "spread": "0.20 eV (44%)"}, "top_eV": {"r²SCAN+rVV10": -1.41, "rev-vdW-DF2": -0.93, "optB88-vdW": -0.93, "spread": "0.48 eV (34%)"}, "reaction_energy_eV": {"r²SCAN+rVV10": -2.33, "rev-vdW-DF2": -1.81, "optB88-vdW": -1.79, "spread": "0.54 eV (23%)"}, "vibrations": "calculated and estimated", "log10_prefactor_per_second_at_250_C": 11.0, "notes_on_the_results": {"doubts": ["By r²SCAN+rVV10 at 250 °C its H could return within a second, so its rate holds only if that H is carried off.", "Its reaction energy is that of a lower form of the product, to which no way was calculated."]}}, "log10_rate_of_the_fastest_reaction_per_site_per_second": {"r²SCAN+rVV10": [5.3, 5.3, 5.2], "rev-vdW-DF2": [5.3, 5.1, 4.0], "optB88-vdW": [4.6, 5.0, 4.0], "spread": [0.7, 0.3, 1.2]}, "other_reactions": [{"equation": "Si(nPr)(OMe)₃ → Si(nPr)(OMe)₂* + OMe*", "doubts": ["Some of these results are doubtful; see the notes after them."], "r²SCAN+rVV10": {"top_eV": -1.73, "reaction_energy_eV": -2.34}, "notes_on_the_results": {"doubts": ["At 250 °C its product mostly falls back.", "Its reaction energy is that of a lower form of the product, to which no way was calculated."]}}]}, "SiOCH": {"cell": "1.45 nm², 109 atoms before the gas, 1×1 k-points and 540 eV", "whole_molecule": {"held_by": "1 hydrogen bond between its O and the face's H", "shortest_distances_Å": {"its O to the face's H": 1.65}, "bader_charge_of_the_bound_molecule_e": 0.04, "binding_energy_eV": {"r²SCAN+rVV10": -1.0, "rev-vdW-DF2": -0.93, "optB88-vdW": -1.26, "HSE06-D3(BJ)": -1.11, "ωB97M-V": -1.05, "spread": "0.33 eV (33%)"}, "vibrations": "calculated", "desorption": {"log10_prefactor_per_second_at_250_C": 19.6, "log10_rate_constant_per_second": {"r²SCAN+rVV10": [9.0, 11.0, 12.4], "rev-vdW-DF2": [9.8, 11.7, 12.9], "optB88-vdW": [5.8, 8.5, 10.3], "HSE06-D3(BJ)": [7.6, 9.9, 11.5], "ωB97M-V": [8.3, 10.5, 12.0], "spread": [4.0, 3.2, 2.6]}}}, "fastest_reaction_by_r²SCAN+rVV10_at_250_C": {"equation": "O–H* + Si(nPr)(OMe)₃ → O–Si(nPr)(OMe)₂* + MeOH", "doubts": ["Some of these results are doubtful; see the notes after them."], "sort": "exchange of its OMe with the face's O–H", "lengths_at_its_top_Å": {"O–H, parting": 1.46, "Si–O, parting": 1.82, "H–O, forming": 1.04, "Si–O, forming": 2.11}, "barrier_eV": {"r²SCAN+rVV10": 1.19, "rev-vdW-DF2": 1.17, "optB88-vdW": 1.21, "HSE06-D3(BJ)": 1.28, "ωB97M-V": 1.19, "spread": "0.11 eV (9%)"}, "top_eV": {"r²SCAN+rVV10": 0.19, "rev-vdW-DF2": 0.24, "optB88-vdW": -0.05, "HSE06-D3(BJ)": 0.17, "ωB97M-V": 0.14, "spread": "0.29 eV (153%)"}, "reaction_energy_with_the_by_product_in_the_gas_eV": {"r²SCAN+rVV10": -0.67, "rev-vdW-DF2": -0.62, "optB88-vdW": -0.88, "HSE06-D3(BJ)": -0.86, "ωB97M-V": -0.77, "spread": "0.26 eV (39%)"}, "desorption_barrier_of_the_by_product_eV": {"r²SCAN+rVV10": 0.34, "rev-vdW-DF2": 0.3, "optB88-vdW": 0.4, "HSE06-D3(BJ)": 0.33, "ωB97M-V": 0.34, "spread": "0.10 eV (29%)"}, "vibrations": "calculated", "log10_prefactor_per_second_at_250_C": 10.7, "notes_on_the_results": {"doubts": ["One of its bonds parts where no saddle was located, so its saddle is that of another stage."]}}, "log10_rate_of_the_fastest_reaction_per_site_per_second": {"r²SCAN+rVV10": [-6.9, -6.3, -5.9], "rev-vdW-DF2": [-7.5, -6.8, -6.3], "optB88-vdW": [-4.1, -4.0, -4.0], "HSE06-D3(BJ)": [-6.7, -6.1, -5.8], "ωB97M-V": [-6.3, -5.8, -5.5], "spread": [3.4, 2.8, 2.3]}}}, "inhibitor_layers": {"Ru(0001)": {"form": "a layer of SiC₆H₁₅O₃ from Si(nPr)(OMe)₃, held by C–Ru and O–Ru bonds (Si(nPr)(OMe)₃ → SiC₆H₁₅O₃* + ½ H₂)", "molecules_in_the_cell": 3, "molecules_per_nm2": 1.9, "height_Å": 6.3, "bonds_to_the_face": {"C–Ru": {"for_each_molecule": 1.0, "mean_Å": 2.18}, "O–Ru": {"for_each_molecule": 2.0, "mean_Å": 2.29}}, "share_of_the_face_hidden_from_above": 0.91, "widest_opening_from_above_Å": 1.5, "widest_opening_with_one_missing_Å": 5.5, "energy_of_adding_the_first_eV": {"r²SCAN+rVV10": -1.76, "rev-vdW-DF2": -1.34, "optB88-vdW": -1.39, "spread": "0.42 eV (24%)"}, "loss_by_heat": {"equation": "C₆H₁₅O₃Si* → C₆H₁₄O₃Si + H*", "doubts": ["Some of these results are doubtful; see the notes after them."], "top_eV": {"r²SCAN+rVV10": 0.68, "rev-vdW-DF2": 0.66, "optB88-vdW": 0.75, "spread": "0.09 eV (13%)"}, "note": "In r²SCAN+rVV10 its top is crossed far faster than this, and the rate is set by the escape of what leaves.", "reaction_energy_with_the_by_product_adsorbed_eV": {"r²SCAN+rVV10": -0.1, "rev-vdW-DF2": -0.06, "optB88-vdW": 0.03, "spread": "0.13 eV (130%)"}, "reaction_energy_with_the_by_product_in_the_gas_eV": {"r²SCAN+rVV10": 2.07, "rev-vdW-DF2": 1.68, "optB88-vdW": 1.92, "spread": "0.39 eV (19%)"}, "vibrations": "calculated", "log10_rate_per_molecule_per_second": {"r²SCAN+rVV10": [-3.8, 1.1, 4.4], "rev-vdW-DF2": [1.3, 5.2, 7.8], "optB88-vdW": [-0.5, 3.7, 6.5], "spread": [5.1, 4.1, 3.4]}, "notes_on_the_results": {"doubts": ["The layer is crowded, in that its weakest molecule gains 0.7 eV less than a lone one in r²SCAN+rVV10. Any one molecule's loss can relieve that, so a fast loss may only thin the layer.", "Its molecules also rest on the face by a fully bonded N, O or S. Scissions at that atom weren't searched, so the layer may go far sooner than this."]}}}, "SiOCH": {"form": "a layer of SiC₅H₁₃O₂ from Si(nPr)(OMe)₃, held by Si–O bonds, in place of some of the face's H (Si(nPr)(OMe)₃ + H* → SiC₅H₁₃O₂* + CH₄O)", "doubts": ["Some of these results are doubtful; see the notes after them."], "molecules_in_the_cell": 1, "molecules_per_nm2": 0.7, "height_Å": 3.7, "bonds_to_the_face": {"Si–O": {"for_each_molecule": 1.0, "mean_Å": 1.63}}, "share_of_the_face_hidden_from_above": 0.32, "widest_opening_from_above_Å": 8.2, "face's_protons_left_in_the_cell": {"O–H": 1}, "energy_of_adding_the_first_eV": {"r²SCAN+rVV10": -0.73, "rev-vdW-DF2": -0.69, "optB88-vdW": -0.93, "HSE06-D3(BJ)": -0.88, "ωB97M-V": -0.81, "spread": "0.24 eV (33%)"}, "notes_on_the_results": {"doubts": ["By r²SCAN+rVV10 this form wouldn't be taken up in 100 s at 100 Pa and then stay for a second, between 100 and 300 °C, so the layer may not form.", "The layer that we call full hides 32% of the face, not counting the face's own groups, and has an opening 8.2 Å wide. Molecules in another form might fill that."]}}}, "precursor_on_a_full_layer": {"Ru(0001)": {"note": "These take the layer as given, though r²SCAN+rVV10 doesn't show it to stay at 250 or 350 °C.", "cell": "1.57 nm², with 175 atoms in the slab and its layer, 2×2 k-points and a cutoff of 540 eV", "not_searched": ["The clean face's reaction Ru(EtCp)₂ → Ru(EtCp)* + EtCp* wasn't searched here."], "whole_molecule": {"held_by": "no bond or hydrogen bond, going by distances", "shortest_distances_Å": {"its H to an inhibitor's O": 2.28}, "height_of_its_Ru_above_the_undisturbed_layer's_highest_heavy_atom_Å": 2.0, "bader_charge_of_the_bound_molecule_e": 0.0, "binding_energy_eV": {"r²SCAN+rVV10": -0.86, "rev-vdW-DF2": -0.75, "optB88-vdW": -1.08, "spread": "0.33 eV (38%)"}, "vibrations": "estimated", "desorption": {"log10_prefactor_per_second_at_250_C": 18.2, "log10_rate_constant_per_second": {"r²SCAN+rVV10": [9.4, 11.1, 12.2], "rev-vdW-DF2": [10.6, 12.1, 13.1], "optB88-vdW": [6.7, 8.9, 10.4], "spread": [3.9, 3.2, 2.7]}}}, "fastest_reaction_by_r²SCAN+rVV10_at_250_C": {"equation": "Ru(EtCp)₂ → C₁₄H₁₇Ru* + H*, by C–H scission", "doubts": ["Some of these results are doubtful; see the notes after them."], "sort": "scission of one of its C–H bonds", "lengths_at_its_top_Å": {"C–H, parting": 1.52}, "barrier_eV": {"r²SCAN+rVV10": 1.9, "rev-vdW-DF2": 2.12, "optB88-vdW": 2.35, "spread": "0.45 eV (24%)"}, "top_eV": {"r²SCAN+rVV10": 1.05, "rev-vdW-DF2": 1.37, "optB88-vdW": 1.27, "spread": "0.32 eV (30%)"}, "reaction_energy_eV": {"r²SCAN+rVV10": -0.17, "rev-vdW-DF2": 0.21, "optB88-vdW": 0.04, "spread": "0.38 eV (224%)"}, "vibrations": "estimated", "log10_prefactor_per_second_at_250_C": 12.6, "notes_on_the_results": {"doubts": ["By r²SCAN+rVV10 at 250 °C its H could return within a second, so its rate holds only if that H is carried off.", "Its saddle wasn't followed down to the reactants and the products."]}}, "log10_rate_of_the_fastest_reaction_per_site_per_second": {"r²SCAN+rVV10": [-12.7, -10.6, -9.2], "rev-vdW-DF2": [-16.6, -13.8, -11.8], "optB88-vdW": [-15.4, -12.8, -11.0], "spread": [3.9, 3.2, 2.6]}, "other_reactions": [{"equation": "[C₆H₁₅O₃Si]* + Ru(EtCp)₂ → EtCp* + [C₆H₁₅O₃Si]Ru(EtCp)*, where the inhibitor's group is in square brackets", "doubts": ["Its way in between the inhibitors wasn't followed all the way from the gas, and may have a higher point."], "r²SCAN+rVV10": {"top_eV": 3.05, "reaction_energy_eV": 2.03}, "notes_on_the_results": {"doubts": ["At 250 °C its product mostly falls back."]}}]}, "SiOCH": "It wasn't calculated, since this layer isn't shown to stay at any of these temperatures, by any of the methods."}, "precursor_on_a_layer_with_one_molecule_missing": {"Ru(0001)": {"note": "These take the layer as given, though r²SCAN+rVV10 doesn't show it to stay at 250 or 350 °C.", "cell": "1.57 nm², with 150 atoms in the slab and its layer, 2×2 k-points and a cutoff of 540 eV", "not_searched": ["No further reaction was searched, since in the learned potential the precursor reacts freely with the face itself."], "whole_molecule": {"held_by": "bonding of its Ru to the face's Ru, bonding of its H to the face's Ru and bonding of its C to the face's Ru", "shortest_distances_Å": {"its Ru to the face's Ru": 2.51}, "height_of_its_Ru_above_the_undisturbed_layer's_highest_heavy_atom_Å": -3.2, "bader_charge_of_the_bound_molecule_e": -0.33, "binding_energy_eV": {"r²SCAN+rVV10": -1.17, "rev-vdW-DF2": -0.83, "optB88-vdW": -1.13, "spread": "0.34 eV (29%)"}, "vibrations": "estimated", "desorption": {"log10_prefactor_per_second_at_250_C": 18.3, "log10_rate_constant_per_second": {"r²SCAN+rVV10": [3.7, 6.5, 8.4], "rev-vdW-DF2": [7.7, 9.7, 11.1], "optB88-vdW": [4.2, 6.9, 8.7], "spread": [4.0, 3.2, 2.7]}}}, "fastest_reaction_by_r²SCAN+rVV10_at_250_C": {"equation": "Ru(EtCp)₂ → C₁₄H₁₇Ru* + H*, by C–H scission", "sort": "scission of one of its C–H bonds", "lengths_at_its_top_Å": {"C–H, parting": 1.37}, "barrier_eV": {"r²SCAN+rVV10": 0.0, "rev-vdW-DF2": 0.01, "optB88-vdW": 0.03, "spread": "0.03 eV"}, "top_eV": {"r²SCAN+rVV10": -1.17, "rev-vdW-DF2": -0.83, "optB88-vdW": -1.1, "spread": "0.34 eV (29%)"}, "reaction_energy_eV": {"r²SCAN+rVV10": -1.94, "rev-vdW-DF2": -1.52, "optB88-vdW": -1.8, "spread": "0.42 eV (22%)"}, "vibrations": "estimated"}, "log10_rate_of_the_fastest_reaction_per_site_per_second": {"r²SCAN+rVV10": [4.2, 4.1, 4.1], "rev-vdW-DF2": [4.2, 4.1, 4.1], "optB88-vdW": [4.2, 4.1, 4.1], "spread": [0.0, 0.0, 0.0]}}, "SiOCH": "It wasn't calculated, since this layer isn't shown to stay at any of these temperatures, by any of the methods."}, "comparison": {"about": "These are calculated steps on ideal slabs, and no forecast of whether or where a film grows, even where the methods agree. A rule that we built on such steps called 22 of 50 published cases of selective deposition rightly (44%), where always saying “no selectivity” gets 25. What follows comes from the same states as the rates above. The precursor's uptake is how often an empty site gains it for at least a second. Where the bound molecule stays that long, every collision is assumed to count, less any that a calculated saddle before that state turns back. Otherwise it's the collisions times the chance of its likeliest reaction that leaves its central atom there. It has a range where a product can fall back or carry that atom off, or where the whole molecule, if it ignored its neighbours, would fill most sites but leaves within a second, as the further step that uses that state up takes a second or no time. Where r²SCAN+rVV10 has a by-product leave within that second, its calculated exit is the further step, and gives no range. By our own criterion the inhibitor stays where a lone molecule takes the layer's form within 100 s at 100 Pa, and then can't return to the gas within a second. A form that loses an H to a metal, or an acidic one to a bare metallic nitride's N or a metal's adsorbed O (whose hop to the metal is assumed), stays instead unless it's over 0.2 eV uphill in free energy, with that H adsorbed or gone as H₂ at 0.1 Pa, and always where we lack the H's energy. The layer is then taken to be complete, unless heat removes one of its molecules, or takes one over the top of a scission on a metal (other than a β hydrogen's), within a second, which may only thin it, and the precursor then has no rate. Nor has it where a form that wouldn't last crosses such a top, or loses one of two fragments other than H, sooner than it returns to the gas. Otherwise, where no form stays the surface is taken to be clean, though a few molecules may still break there, and where only another form does, whose layer wasn't calculated, the precursor has no rate. A layer is full by our own cut-off on what a further molecule gains, and a missing molecule's site is as it was before the inhibitor came. Further bonds, cross-links and reactions of a molecule's leftover ligands are left out, and only a few sorts of loss were searched. A form that has given off a by-product is assumed not to return, though on a hydroxylated oxide it might, by taking a neighbouring OH's proton.", "the_inhibitor's_fate": {"Ru(0001)": {"note": "These leave out a possible way of decomposing, which wasn't searched.", "r²SCAN+rVV10": ["stays but loses a further H", "thins or decomposes", "thins or decomposes"], "rev-vdW-DF2": ["thins or decomposes", "thins or decomposes", "thins or decomposes"], "optB88-vdW": ["stays but loses a further H", "thins or decomposes", "thins or decomposes"]}, "SiOCH": {"r²SCAN+rVV10": ["reacts too slowly to stay", "reacts too slowly to stay", "reacts too slowly to stay"], "rev-vdW-DF2": ["reacts too slowly to stay", "reacts too slowly to stay", "reacts too slowly to stay"], "optB88-vdW": ["reacts too slowly to stay", "reacts too slowly to stay", "reacts too slowly to stay"], "HSE06-D3(BJ)": ["reacts too slowly to stay", "reacts too slowly to stay", "reacts too slowly to stay"], "ωB97M-V": ["reacts too slowly to stay", "reacts too slowly to stay", "reacts too slowly to stay"]}}, "log10_of_the_precursor's_uptake_on_Ru(0001)_over_that_on_SiOCH": {"without the inhibitor": {"r²SCAN+rVV10": ["18.8 to 22.8", 18.6, 15.6], "rev-vdW-DF2": ["19.1 to 22.0", 17.8, 15.0], "optB88-vdW": ["14.4 to 18.1", 14.7, 12.4], "spread": [4.7, 3.9, 3.2]}}, "at_250_C": {"the inhibitor": "By r²SCAN+rVV10, on Ru(0001) the inhibitor thins or decomposes, and on SiOCH it reacts too slowly to stay. On Ru(0001) heat removes a better-held molecule of the layer in about 10^-1 s (C₆H₁₅O₃Si* → C₆H₁₄O₃Si + H*, +2.1 eV), which may only thin it, as it's crowded. What that leaves can differ from the calculated gap.", "without the inhibitor": "By r²SCAN+rVV10, on Ru(0001) the precursor binds by 3.2 eV and stays, and is assumed to be taken up at every collision, which is an upper limit, as any barrier on its way in is left out. On Ru(0001) its bound state already has a bond far longer than in the gas, and so is partly reacted. On SiOCH the precursor is taken up by reacting (O–H* + Ru(EtCp)₂ → O–Ru(EtCp)* + EtCpH), at under 10^-10 s⁻¹. On SiOCH part of that reaction's way has no calculated top, so the rate may be too high. Its calculated uptake is at least tenfold faster on Ru(0001) by all 3 methods."}}, "run_times": {"about": "Measured hours of all the calculations that this pair draws on, most of which other records share. A card is a GPU.", "programs": ["dft", "dft", "PET-MAD-S 1.6.0", "dft-python", "simple-dftd3 1.7"], "r²SCAN+rVV10": {"core_hours": 2352.49, "card_hours": 1.92}, "rev-vdW-DF2": {"core_hours": 251.58}, "optB88-vdW": {"core_hours": 263.42}, "HSE06-D3(BJ)": {"core_hours": 1.28, "card_hours": 0.07}, "ωB97M-V": {"core_hours": 0.4, "card_hours": 0.17}, "searches, and other runs": {"core_hours": 495.67, "card_hours": 0.21}}}